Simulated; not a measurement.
{"material": "amorphous SiO₂/largely crystalline HfO₂ with an oxide layer of 75% Hg and 25% Ta", "family": "dipole layers between amorphous silica and largely crystalline hafnia", "design": {"dopant": "Hg", "codopant": "Ta", "share": 25}, "added_cations_1e14_per_cm2": {"Hg": 5.44, "Ta": 1.81}, "method": "Learned potentials made this structure. NEP89 quenched the two films, and PET-MAD relaxed them, and then, with every mass set to 25 u, melted the middle of the stack at 5000 K, held it at 3200 K for 4.5 ps, cooled it to 1400 K in 9 ps and then to 100 K, and relaxed it. r²SCAN at 500 eV (PAW, Γ point, dipole correction) then relaxed it for up to 12 steps, towards 0.12 eV/Å. Atoms tagged 0 stayed where the potentials put them, and those tagged 2 moved as one body. The undoped stacks' and crystalline oxides' values were calculated beforehand in the DFT code, with the same PAW files. A threshold shift is the vacuum step of a blank, which is the same stack with a layer of HfO₂, less this stack's.", "check_against_measurements": "This method missed its check: for six elements, differences between mean shifts were 0.32 V off, where 0.25 was allowed and predicting no change gives 0.44. That supports a large change's direction, and not its size. The other quantities are unchecked. No measured shift was compared for Hg.", "limits": "There is no silicon channel, gate metal or fixed charge, and the layer was put at the interface by hand. The potentials have no explicit long-range electrostatics. PET-MAD's energies favour large dipoles more than r²SCAN's do, so it probably exaggerates differences between layers. The slab's free faces can set its gap. The melt's height is fixed by an assumed volume for each oxide, which the added thickness mostly repeats.", "note": "This is one small glass. Its step scatters from glass to glass by 0.6 to 1.2 V, depending on the layer, so only the mean of many is a prediction. A state's shares are as the DFT code divides it among the atoms, and another division would give other shares.", "zero_of_the_shifts": "The blank only adds HfO₂ to HfO₂, which should shift nothing, yet its vacuum step lies 0.26 ± 0.05 V from that of the stack with no layer, for an unknown cause. So the zero of these shifts is unsure by about that much, and those from the blank were mostly more negative than the measured ones.", "r2SCAN": {"vacuum_step_hafnia_less_silica_eV": -1.073, "slab_gap_eV": 2.019, "highest_filled_state_shares": {"O": 0.89, "Si": 0.0, "Hf": 0.04, "Hg": 0.07, "Ta": 0.0}, "lowest_empty_state_shares": {"O": 0.47, "Si": 0.02, "Hf": 0.04, "Hg": 0.47, "Ta": 0.0}, "threshold_shift_V": -0.704, "largest_force_left_eV_per_angstrom": 0.46, "dopants": {"Hg": {"effective_coordination_number": 2.89, "oxygen_bond_angstrom": 2.14, "share_of_its_oxygens_on_Si": 0.45, "share_of_its_oxygens_on_Hf": 0.6}, "Ta": {"effective_coordination_number": 4.47, "oxygen_bond_angstrom": 1.9, "share_of_its_oxygens_on_Si": 0.33, "share_of_its_oxygens_on_Hf": 0.56}}, "Si_O_Si_bridges": 40, "oxygens_on_one_Si": 16, "O_O_bonds": 0}, "structure_from_the_learned_potentials": {"cell_angstrom": [10.5, 10.5, 30.0], "elements": "O O Si O Si Si Si O O O O Si O O O O O O O Si O Si O Si O Si Si O O Si O Si O O O O O Si O O Si O Si Si O O Si O O O O Si Si O O O Si O Si O O O O O O O O Si O Si Si O O O O O Hf O O Hf Hf Hf O O Hf O O O O O Hf O O Hf Hf Hf Hf O O O O O Hf O Hf O O O Hf O O O O O O O Hf Hf Hf Hf Hf O Hf Hf O O O O O O Hf O O Hf O O O Hf O O Hf O O O Hg Hg O O O Ta Hg O O O O O Hg O Hg O Ta O Hg", "tags": "1010111001001001011010101001001001000011101110100000010011100111011000101121211111112112222112121211112112212112222211111121211111112111122111111111111111111111111", "positions_angstrom": [[3.393, 1.344, 10.244], [4.858, 1.587, 7.865], [5.103, 7.007, 9.734], [4.294, 5.002, 6.943], [0.731, 4.436, 11.679], [2.552, 0.262, 11.159], [0.012, 2.384, 13.581], [9.667, 4.363, 6.348], [8.791, 8.791, 8.491], [1.119, 3.326, 12.786], [9.619, 6.216, 8.011], [8.195, 3.984, 6.968], [4.472, 6.183, 10.969], [8.882, 0.385, 5.396], [7.023, 5.058, 6.612], [10.262, 3.895, 10.456], [2.601, 3.229, 6.132], [3.039, 9.314, 10.629], [9.6, 1.88, 12.313], [2.325, 1.642, 6.232], [5.372, 1.632, 16.743], [7.65, 1.052, 6.242], [0.915, 0.396, 10.98], [9.894, 7.629, 8.747], [8.01, 5.82, 14.966], [5.708, 5.776, 7.2], [1.197, 8.036, 6.472], [7.511, 3.183, 16.139], [0.794, 8.129, 8.069], [0.125, 5.529, 6.917], [6.027, 8.213, 10.252], [8.999, 10.402, 8.497], [2.305, 1.253, 7.836], [3.331, 6.56, 13.291], [0.942, 1.291, 5.49], [7.701, 0.554, 7.794], [5.988, 5.991, 8.788], [3.509, 1.893, 8.742], [9.237, 8.357, 14.867], [8.694, 7.533, 12.514], [3.629, 5.411, 12.115], [0.524, 9.231, 5.619], [9.656, 8.637, 13.323], [4.103, 7.418, 14.501], [2.822, 0.49, 12.714], [8.339, 3.732, 8.565], [6.584, 2.596, 17.335], [3.242, 3.494, 8.752], [4.696, 9.592, 7.308], [5.389, 7.23, 6.538], [7.774, 2.646, 6.189], [4.857, 0.524, 6.607], [4.173, 8.086, 7.216], [8.26, 5.55, 10.641], [3.883, 7.493, 8.71], [3.593, 0.827, 5.623], [8.598, 3.998, 10.153], [5.665, 7.077, 14.41], [9.27, 6.488, 11.459], [1.544, 5.079, 7.577], [6.196, 0.616, 5.709], [9.232, 9.935, 12.435], [4.272, 4.066, 12.622], [10.129, 7.369, 10.338], [0.556, 6.672, 5.851], [9.071, 0.459, 10.014], [2.136, 5.229, 11.342], [10.387, 0.167, 5.976], [2.803, 8.039, 6.355], [2.924, 4.26, 7.347], [9.868, 0.54, 11.429], [10.269, 0.291, 7.587], [2.401, 1.037, 20.239], [8.496, 0.947, 21.793], [6.086, 4.488, 22.78], [4.791, 0.681, 19.146], [1.811, 6.234, 23.757], [5.059, 6.221, 21.204], [2.994, 4.458, 20.117], [1.644, 2.939, 19.916], [5.931, 5.96, 18.617], [5.322, 0.009, 15.181], [5.512, 1.589, 13.94], [8.403, 7.973, 21.788], [9.496, 0.986, 23.535], [3.12, 8.049, 19.968], [7.652, 2.853, 20.27], [6.084, 0.988, 22.787], [8.282, 2.735, 23.881], [3.141, 7.986, 23.718], [6.974, 6.24, 22.162], [2.296, 9.792, 18.219], [3.894, 9.05, 14.281], [1.812, 9.732, 23.76], [4.088, 7.978, 21.884], [6.975, 2.737, 22.162], [2.026, 10.206, 14.396], [8.28, 6.23, 23.877], [6.837, 9.573, 16.435], [9.245, 8.013, 17.511], [7.358, 9.92, 20.044], [10.216, 10.306, 19.604], [9.498, 4.486, 23.522], [6.68, 6.673, 17.025], [3.404, 0.955, 17.736], [3.137, 0.984, 23.708], [0.06, 2.728, 22.818], [5.448, 8.104, 18.783], [6.975, 9.738, 22.165], [8.562, 4.598, 21.805], [2.603, 6.274, 21.894], [8.28, 9.732, 23.888], [0.059, 6.233, 22.821], [0.058, 9.732, 22.83], [6.084, 7.988, 22.789], [0.772, 4.481, 24.595], [4.057, 4.464, 21.885], [3.982, 0.993, 21.763], [6.146, 9.965, 18.349], [8.997, 4.356, 19.746], [1.955, 6.273, 19.85], [6.642, 9.439, 13.998], [9.497, 7.986, 23.53], [7.26, 7.766, 15.446], [3.139, 4.488, 23.707], [0.647, 7.76, 20.429], [0.456, 4.895, 19.949], [2.524, 9.65, 21.909], [10.132, 2.555, 19.609], [8.946, 4.7, 17.788], [3.528, 8.068, 17.807], [4.979, 9.74, 21.441], [0.771, 0.986, 24.604], [8.708, 1.078, 19.746], [2.341, 2.63, 18.078], [7.459, 1.387, 18.129], [2.512, 2.816, 21.914], [1.81, 2.733, 23.755], [0.77, 7.98, 24.602], [4.464, 9.663, 16.975], [1.506, 9.584, 20.07], [3.864, 6.057, 18.398], [6.01, 3.906, 18.149], [4.988, 2.723, 21.353], [6.212, 8.849, 12.131], [9.024, 7.957, 19.651], [1.276, 8.909, 15.795], [10.334, 5.633, 12.323], [3.507, 7.104, 15.965], [0.246, 7.536, 16.534], [1.915, 7.791, 11.435], [3.209, 0.832, 15.592], [7.599, 3.017, 10.889], [0.624, 1.128, 14.346], [1.5, 7.103, 17.926], [0.776, 8.62, 13.212], [3.484, 4.57, 16.731], [7.45, 5.946, 20.019], [6.559, 2.41, 12.463], [9.712, 3.358, 14.58], [8.906, 4.546, 15.864], [0.026, 5.808, 15.848], [3.822, 3.14, 14.582]]}, "structure_after_r2SCAN": {"cell_angstrom": [10.5, 10.5, 30.0], "elements": "O O Si O Si Si Si O O O O Si O O O O O O O Si O Si O Si O Si Si O O Si O Si O O O O O Si O O Si O Si Si O O Si O O O O Si Si O O O Si O Si O O O O O O O O Si O Si Si O O O O O Hf O O Hf Hf Hf O O Hf O O O O O Hf O O Hf Hf Hf Hf O O O O O Hf O Hf O O O Hf O O O O O O O Hf Hf Hf Hf Hf O Hf Hf O O O O O O Hf O O Hf O O O Hf O O Hf O O O Hg Hg O O O Ta Hg O O O O O Hg O Hg O Ta O Hg", "tags": "1010111001001001011010101001001001000011101110100000010011100111011000101121211111112112222112121211112112212112222211111121211111112111122111111111111111111111111", "positions_angstrom": [[3.396, 1.374, 10.255], [4.858, 1.587, 7.865], [5.081, 6.965, 9.725], [4.294, 5.002, 6.943], [0.691, 4.384, 11.657], [2.519, 0.272, 11.093], [-0.056, 2.335, 13.556], [9.667, 4.363, 6.348], [8.791, 8.791, 8.491], [1.074, 3.265, 12.764], [9.619, 6.216, 8.011], [8.195, 3.984, 6.968], [4.453, 6.072, 10.93], [8.882, 0.385, 5.396], [7.023, 5.058, 6.612], [10.225, 3.858, 10.445], [2.601, 3.229, 6.132], [2.896, 9.354, 10.426], [9.479, 1.916, 12.302], [2.325, 1.642, 6.232], [5.202, 1.782, 16.534], [7.65, 1.052, 6.242], [0.895, 0.542, 11.02], [9.894, 7.629, 8.747], [8.049, 5.923, 14.797], [5.708, 5.776, 7.2], [1.197, 8.036, 6.472], [7.318, 3.356, 15.926], [0.794, 8.129, 8.069], [0.125, 5.529, 6.917], [5.969, 8.181, 10.256], [8.999, 10.402, 8.497], [2.305, 1.253, 7.836], [3.24, 6.598, 13.172], [0.942, 1.291, 5.49], [7.701, 0.554, 7.794], [5.988, 5.991, 8.788], [3.509, 1.893, 8.742], [9.294, 8.413, 14.787], [8.712, 7.545, 12.47], [3.546, 5.398, 12.08], [0.524, 9.231, 5.619], [9.669, 8.67, 13.229], [4.058, 7.324, 14.421], [2.9, 0.369, 12.645], [8.339, 3.732, 8.565], [6.397, 2.75, 17.14], [3.242, 3.494, 8.752], [4.696, 9.592, 7.308], [5.389, 7.23, 6.538], [7.774, 2.646, 6.189], [4.857, 0.524, 6.607], [4.173, 8.086, 7.216], [8.246, 5.541, 10.644], [3.883, 7.493, 8.71], [3.593, 0.827, 5.623], [8.572, 3.996, 10.136], [5.616, 7.022, 14.324], [9.272, 6.458, 11.452], [1.544, 5.079, 7.577], [6.196, 0.616, 5.709], [9.207, 9.959, 12.371], [4.176, 4.111, 12.761], [10.148, 7.332, 10.332], [0.556, 6.672, 5.851], [9.061, 0.492, 9.993], [2.096, 5.151, 11.285], [10.387, 0.167, 5.976], [2.803, 8.039, 6.355], [2.924, 4.26, 7.347], [9.83, 0.599, 11.405], [10.269, 0.291, 7.587], [2.312, 1.307, 19.706], [8.378, 1.158, 21.562], [5.974, 4.697, 22.555], [4.712, 0.878, 19.004], [1.699, 6.443, 23.531], [4.955, 6.424, 20.959], [2.892, 4.641, 19.934], [1.551, 3.18, 19.686], [5.733, 6.09, 18.495], [5.311, -0.006, 15.088], [5.538, 1.436, 13.761], [8.288, 8.171, 21.553], [9.384, 1.194, 23.309], [2.987, 8.302, 19.75], [7.536, 3.048, 20.039], [5.972, 1.196, 22.562], [8.17, 2.944, 23.656], [3.029, 8.195, 23.493], [6.862, 6.449, 21.936], [2.118, 9.95, 17.994], [3.852, 8.966, 14.345], [1.7, 9.94, 23.535], [3.99, 8.192, 21.667], [6.863, 2.945, 21.937], [1.961, 10.095, 14.276], [8.168, 6.438, 23.652], [6.738, 9.625, 16.352], [9.09, 7.926, 17.288], [7.267, 10.104, 19.844], [10.07, 10.473, 19.355], [9.386, 4.695, 23.296], [6.517, 6.723, 16.88], [3.299, 1.125, 17.675], [3.025, 1.192, 23.482], [-0.052, 2.936, 22.593], [5.304, 8.254, 18.586], [6.863, 9.946, 21.94], [8.436, 4.792, 21.59], [2.53, 6.487, 21.69], [8.168, 9.94, 23.662], [-0.053, 6.442, 22.596], [-0.054, 9.94, 22.604], [5.972, 8.196, 22.563], [0.66, 4.69, 24.369], [3.969, 4.673, 21.687], [3.931, 1.198, 21.586], [6.022, 10.084, 18.237], [8.894, 4.53, 19.576], [1.843, 6.473, 19.711], [6.645, 9.366, 13.96], [9.385, 8.195, 23.305], [7.229, 7.761, 15.371], [3.027, 4.696, 23.481], [0.538, 7.982, 20.26], [0.355, 5.08, 19.759], [2.418, 9.981, 21.657], [10.046, 2.738, 19.397], [8.845, 4.781, 17.6], [3.334, 8.238, 17.639], [4.886, 9.937, 21.21], [0.659, 1.195, 24.378], [8.597, 1.278, 19.512], [2.364, 3.032, 17.693], [7.325, 1.571, 17.904], [2.381, 2.922, 21.656], [1.698, 2.941, 23.529], [0.658, 8.189, 24.376], [4.301, 9.874, 16.857], [1.358, 9.793, 19.863], [3.677, 6.291, 18.331], [5.792, 4.049, 17.941], [4.886, 2.939, 21.138], [6.194, 8.786, 12.116], [8.926, 8.091, 19.427], [1.401, 8.812, 15.702], [10.324, 5.592, 12.322], [3.404, 6.818, 15.843], [0.135, 7.535, 16.336], [1.902, 7.741, 11.181], [3.079, 1.004, 15.359], [7.535, 3.028, 10.822], [0.555, 1.012, 14.203], [1.357, 7.218, 17.786], [0.788, 8.653, 13.072], [2.945, 4.83, 16.704], [7.327, 6.095, 19.797], [6.623, 2.273, 12.376], [9.722, 3.289, 14.616], [8.81, 4.575, 15.729], [0.047, 5.786, 15.723], [3.481, 2.696, 14.091]]}, "run_times": ["melt and quench of 2 cells with the learned potential PET-MAD, 64 runs (163 atoms): 2,090 to 4,747 s each on 4 vCPUs (AMD EPYC, Intel Xeon).", "r²SCAN relaxation, 121 runs (163 atoms): 178 to 1,068 s each on 16 vCPUs (AMD EPYC, Intel Xeon).", "HSE06 single point, 3 runs (163 atoms): 569 to 988 s each on 16 vCPUs (AMD EPYC, Intel Xeon)."]}